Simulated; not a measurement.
{"formula": "LaMg2Cu2", "space_group": "I4/mmm", "property": "relaxed structure and formation energy", "method": {"name": "r²SCAN", "program": "dft", "known_error": "On alloys and other crystals with few anions or none in our tests, it missed measured formation enthalpies by 0.05 eV per atom and volumes by 1.5% on average. Its competing phases and elements may have used any of our builds. Put on one zero, their energies agreed within 0.13 meV per atom in nine of ten, but about one magnetic run in fifty ended in another state."}, "notes": ["A learned potential took the relaxation's first steps, and DFT finished it. No distortion of lower symmetry was looked for, except any that an order of spins or orbitals brings, so the crystal may be unstable against one.", "The hull is built from a list of measured and predicted phases of these elements, in the same method. Most of those were relaxed by a learned potential and then loosely by DFT, which in a few left the potential's cell as it was.", "In our tests the cohesive energies of 22 transition metals missed by 0.4 eV per atom on average, and a compound carries its elements' errors in proportion.", "The states at the Fermi level are averaged over about 0.1 eV.", "The formation energy is relative to double hcp La, hcp Mg and fcc Cu."], "structure": {"cell": {"a": 4.147, "c": 12.248}, "sites": [["La", "2a", 0, 0, 0], ["Mg", "4d", 0, 0.5, 0.25], ["Cu", "4e", 0, 0, 0.3987]], "relaxed_in": "r²SCAN", "before_relaxation": {"source": "a calculated one from the Alexandria database", "space_group": "I4/mmm", "cell": {"a": 4.164, "c": 12.294}, "sites": [["La", "2a", 0, 0, 0], ["Mg", "4d", 0, 0.5, 0.25], ["Cu", "4e", 0, 0, 0.398]]}}, "values": {"formation_energy_eV_per_atom": -0.131, "energy_above_hull_meV_per_atom": 35, "cohesive_energy_eV_per_atom": 3.16, "band_gap_eV": 0.0, "states_at_fermi_level_per_eV_per_atom": 0.66, "unenhanced_sommerfeld_coefficient_mJ_per_K2_per_mol_of_atoms": 1.55, "density_g_per_cm3": 4.96, "volume_Å3_per_atom": 21.07, "magnetic_order": "none", "dimensions_of_bonding": 3, "is_polar": false, "nearest_neighbours_Å": {"Cu–Cu": 2.48, "Mg–Cu": 2.76, "La–Cu": 3.18}, "neighbours": {"La": "8 Cu at 3.18 Å and 8 Mg at 3.70 Å", "Mg": "4 Cu at 2.76 Å, 4 Mg at 2.93 Å and 4 La at 3.70 Å", "Cu": "1 Cu at 2.48 Å, 4 Mg at 2.76 Å and 4 La at 3.18 Å"}, "lowest_mixture_of_other_formulas": [{"formula": "LaMg2Cu", "space_group": "Cmcm", "share_of_atoms": 0.667, "formation_energy_eV_per_atom": -0.171, "structure_is_from": "OQMD"}, {"formula": "LaMgCu5", "space_group": "Pnma", "share_of_atoms": 0.233, "formation_energy_eV_per_atom": -0.171, "structure_is_from": "Alexandria"}, {"formula": "MgCu2", "space_group": "Fd-3m", "share_of_atoms": 0.1, "formation_energy_eV_per_atom": -0.126, "structure_is_from": "the Materials Project"}], "energy_above_that_mixture_meV_per_atom": 35}, "notes_on_the_results": {"notes": ["Another structure of this formula, one from Alexandria in space group C2/m, lies 23 meV per atom below the crystal. That structure has a formation energy of −0.153 eV per atom and 21.8 Å³ per atom, and is listed with 5 atoms in its primitive cell. On its own mesh of k-points, that structure's gap is zero in r²SCAN.", "No lower state came from starting with parallel or opposed spins."]}, "run_times": {"relaxation_and_ground_state": ["The learned potential PET-MAD, first guess at the structure, which DFT may not use (5 atoms): 11 s on 4 vCPUs (AMD EPYC).", "r²SCAN single point, 8 runs: from 5 s (5 atoms, 288 k-points, light settings) to 23 s (10 atoms, 144 k-points, spin-polarised, light settings) on 4 vCPUs, summing to 85 s.", "r²SCAN single point (10 atoms, 144 k-points, spin-polarised, light settings): 8 s on 16 vCPUs (Intel Xeon).", "r²SCAN relaxation (5 atoms, 400 k-points, 5 steps): 11 s on 4 vCPUs (AMD EPYC).", "r²SCAN single point with band energies (5 atoms, 400 k-points, bands at 184 k-points): 14 s on 4 vCPUs (Intel Xeon).", "Together these used 10 vCPU-minutes."]}}